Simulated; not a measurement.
{"formula": "Ca3Ga2P4", "space_group": "Pnnm", "property": "spin–orbit splittings at the band edges", "method": {"name": "r²SCAN with spin–orbit coupling", "program": "dft", "known_error": "In our tests on 11 semiconductors with no atom heavier than tellurium, r²SCAN's split-off energies were typically 5% under the measured ones (in Carrier and Wei, arXiv:cond-mat/0403409), while its gaps are usually too narrow, and its spin splittings have had only one test against measurement (Sakano et al., arXiv:1205.3005)."}, "notes": ["The bands, and so the gap, were made self-consistent with spin–orbit coupling, with no atom moved.", "The crystal has an inversion, which with time reversal keeps every level twofold, so no band's spins are split."], "structure": {"cell": {"a": 6.474, "b": 15.304, "c": 4.01}, "sites": [["Ca", "2a", 0, 0, 0], ["Ca", "4g", 0.2856, 0.1974, 0], ["Ga", "4g", 0.1304, 0.4148, 0], ["P", "4g", 0.2333, 0.5654, 0], ["P", "4g", 0.2507, 0.836, 0]], "relaxed_in": "r²SCAN", "starting_structure": "a calculated one from the Alexandria database"}, "values": {"r²SCAN_gap_without_the_coupling_eV": 0.95, "r²SCAN_gap_with_the_coupling_eV": 0.94, "valence_top_at": "Γ", "conduction_bottom_at": "Γ", "valence_spin_splitting_meV": 0, "valence_spin_splitting_coefficient_α_eV_Å": 0, "conduction_spin_splitting_meV": 0, "conduction_spin_splitting_coefficient_α_eV_Å": 0}, "ground_state": {"method": "r²SCAN", "program": "dft", "energy_above_hull_meV_per_atom": 0, "magnetic_order": "none"}, "notes_on_the_results": {"notes": ["Without the coupling, neither edge is a threefold level that lies clear of the other bands, so no split-off energy is given.", "The remaining notes are on the crystal's structure and ground state.", "At its size, the gap in r²SCAN is typically 20 to 40% too narrow, by our tests, and can be under half the real one."]}, "run_times": {"this_property": ["r²SCAN+SOC single point with band energies (18 atoms, 48 k-points, with a search for the band edges over many further k-points): 21 s on 16 vCPUs (AMD EPYC)."]}}